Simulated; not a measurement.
{"material": "Ag₃In on AlN(000-1)", "family": "contacts to nitride semiconductors", "design": {"semiconductor": "AlN", "face": "(000-1)", "contact": "Ag3In"}, "name": "Ag₃In on AlN(000-1)", "semiconductor": "AlN", "semiconductor_face": "(000-1)", "contact": "Ag3In", "contact_structure": "relaxed from COD 1510013", "contact_space_group": "Pm-3m", "spin": "none, so any magnetic order is left out", "terminating_element": null, "segregated_element": null, "method": "Periodic cells of alternating semiconductor and contact, each with two interfaces and its own orientation of the contact, which takes the strain. The learned potential PET-MAD chose each cell's endings and arrangement. Our DFT code then relaxed all but the semiconductor's middle in r²SCAN (PAW, 480 eV). A barrier joins r²SCAN's Fermi level to the bulk's HSE06 band edges through the electrostatic potential in that middle, with spin–orbit coupling in the valence edge. It is the named face's, and the interface energy is the mean of that face's and the opposite one's. The interface energy is against the bulk semiconductor and the strained contact, whose strain energy is the learned potential's, at the chemical potentials given, which are in the middle of any range that is left free, and against the pure element for any added atoms. That with no reservoir has each cell at the potentials that favour it least, of those that the two crystals allow. A relaxation has settled once its forces are under 0.12 eV/Å and the next step promises under 0.03 eV, or once they are under 0.35 eV/Å and two steps have gained under 0.03 eV.", "check_against_measurements": {"summary": "This method failed its comparison with measurements on such contacts. Against published electron barriers of 13 contacts on GaN and AlN, it was 1.16 eV off (root mean square), though studies of n-type and p-type layers differ by more than that among themselves. Within one study, the difference between two contacts was 1.00 eV off, which is worse than the 0.42 eV of predicting none. AlGaN₂, BN, most compounds and interface energies are unchecked. That comparison came before the search was made to favour stoichiometric faces, and a rerun of most of its cases was still worse than predicting none. The calculated gaps of GaN and AlN are 3.15 and 5.61 eV, against a measured 3.43 (Liu et al., MRS Proceedings) and 6.02 (Physical Review B 82, 075208, 2010). So these values are this method's, and aren't known to be a real contact's.", "properties": {}}, "notes": ["with one cell, the barrier is that of the arrangement found, and another search could give a different one", "on this polar face the barrier is rough, as the potential's slope in the semiconductor's middle is followed in a straight line to the face", "every interface is clean and at 0 K; the search lets the outer 3 to 4 Å of each crystal mix, which for a reactive metal can take up most or all of the contact, as that may be only 11 Å thick", "the search is short and can miss the lowest arrangement, and the barriers have no image lowering or band bending", "the k-mesh is shifted to leave out the zone's centre, so states at a band's very edge aren't sampled; a negative barrier means that the Fermi level lies in the band, and its size is rough", "VASP supplied the band edges' small steps from the k-mesh to the true extrema, and the spin–orbit shift", "in choosing the cells, any more or less N than a stoichiometric face has was priced at whichever end of the semiconductor's range of chemical potentials favours it least", "the search could add or remove outer atoms, so the element that meets the contact needn't be the one that usually ends this face"], "electron_barrier_eV": 3.98, "hole_barrier_eV": 1.63, "hse06_band_gap_eV": 5.61, "interface_energy_J_per_m2": 1.76, "interface_energy_with_no_reservoir_J_per_m2": 1.81, "values_are": "means over the cells", "cells_without_a_result": 0, "barrier_standard_error_eV": 0.27, "barrier_standard_error_is": "from the 0.27 eV by which such a contact's cells usually scatter", "chemical_potentials_against_the_elements_eV": {"Al": -1.63, "N": -1.63, "Ag": -0.03, "In": -0.08}, "cells": [{"contact_face": "(111)", "contact_strains_percent": [4.9, 4.9], "area_angstrom2": 33.4, "formula": "Ag16Al36In8N36", "electron_barrier_eV": 3.98, "hole_barrier_eV": 1.63, "interface_energy_J_per_m2": 1.76, "rough_electron_barrier_at_the_opposite_face_eV": 2.28, "k_mesh": [6, 6, 1], "largest_force_eV_per_angstrom": 0.013, "relaxation_settled": true, "thickest_mixed_layer_angstrom": 0.0, "contact_atoms": 24, "contact_atoms_over_3.6_angstrom_from_the_semiconductors": 16, "structure_from_the_learned_potential": {"lattice_angstrom": [[6.212, 0.0, 0.0], [3.106, 5.38, 0.0], [1.718, 2.597, 36.844]], "species": ["Ag", "In", "Ag", "In", "In", "Ag", "Ag", "Ag", "Al", "Al", "Al", "Al", "N", "N", "N", "N", "Al", "Al", "Al", "Al", "N", "N", "N", "N", "Al", "Al", "Al", "Al", "N", "N", "N", "N", "Al", "Al", "Al", "Al", "N", "N", "N", "N", "Al", "Al", "Al", "Al", "N", "N", "N", "N", "Al", "Al", "Al", "Al", "N", "N", "N", "N", "Al", "Al", "Al", "Al", "N", "N", "N", "N", "Al", "Al", "Al", "Al", "N", "N", "N", "N", "Al", "Al", "Al", "Al", "N", "N", "N", "N", "In", "In", "Ag", "Ag", "Ag", "Ag", "Ag", "In", "Ag", "Ag", "Ag", "In", "Ag", "Ag", "Ag", "In"], "cartesian_positions_angstrom": [[4.617, 2.699, -15.16], [7.716, 2.709, -15.113], [3.068, 0.017, -15.16], [9.282, 5.391, -15.152], [4.731, 4.43, -12.798], [3.113, 1.776, -12.749], [6.162, 1.771, -12.707], [7.745, 4.51, -12.707], [7.764, 2.689, -10.306], [6.208, 0.002, -10.258], [3.114, 0.002, -10.254], [4.661, 2.68, -10.254], [1.555, 0.899, -9.682], [3.104, 3.583, -9.682], [6.216, 3.583, -9.675], [4.66, 0.895, -9.658], [1.554, 0.9, -7.746], [3.103, 3.585, -7.746], [6.215, 3.585, -7.743], [4.66, 0.896, -7.729], [3.11, 5.378, -7.184], [4.659, 2.692, -7.184], [6.21, 5.378, -7.183], [1.554, 2.689, -7.179], [0.002, -0.001, -5.263], [7.766, 2.69, -5.261], [6.212, 5.379, -5.263], [4.66, 2.691, -5.263], [4.659, 0.896, -4.692], [6.212, 3.586, -4.69], [1.553, 0.896, -4.689], [3.107, 3.586, -4.689], [4.659, 0.897, -2.781], [6.212, 3.586, -2.781], [1.553, 0.897, -2.781], [3.106, 3.586, -2.781], [0.0, 0.0, -2.193], [7.765, 2.69, -2.193], [6.212, 5.38, -2.193], [4.659, 2.69, -2.193], [0.0, 0.0, -0.294], [7.765, 2.69, -0.294], [6.212, 5.38, -0.294], [4.659, 2.69, -0.294], [4.659, 0.897, 0.294], [6.212, 3.586, 0.294], [1.553, 0.897, 0.294], [3.106, 3.586, 0.294], [4.659, 0.897, 2.193], [6.212, 3.586, 2.193], [1.553, 0.897, 2.193], [3.106, 3.586, 2.193], [0.0, 0.0, 2.781], [7.765, 2.69, 2.781], [6.212, 5.38, 2.781], [4.659, 2.69, 2.781], [0.002, -0.0, 4.685], [7.767, 2.689, 4.684], [6.212, 5.38, 4.683], [4.659, 2.69, 4.683], [4.659, 0.897, 5.27], [6.212, 3.586, 5.27], [1.554, 0.896, 5.274], [3.107, 3.586, 5.274], [6.216, 3.585, 7.168], [4.662, 0.895, 7.17], [1.55, 0.898, 7.178], [3.104, 3.589, 7.179], [6.216, 5.377, 7.76], [4.663, 2.688, 7.76], [7.763, 2.691, 7.759], [6.209, 0.002, 7.762], [3.09, 0.006, 9.656], [4.646, 2.7, 9.656], [1.572, 2.679, 9.669], [3.124, 5.37, 9.674], [3.107, 3.585, 10.208], [1.554, 0.896, 10.208], [4.657, 0.897, 10.225], [6.214, 3.584, 10.234], [4.601, 0.932, 12.38], [6.243, 3.57, 12.396], [3.102, 3.6, 12.434], [1.541, 0.895, 12.434], [6.252, 5.343, 14.681], [4.707, 2.673, 14.681], [1.61, 2.656, 14.7], [3.225, 5.314, 14.734], [6.276, 1.747, 16.997], [7.838, 4.446, 16.997], [4.742, 4.431, 17.014], [3.182, 1.747, 17.019], [3.198, 3.546, 19.327], [1.628, 0.828, 19.325], [4.759, 0.833, 19.342], [6.255, 3.559, 19.287]]}, "structure_relaxed_in_r2scan": {"lattice_angstrom": [[6.212, 0.0, 0.0], [3.106, 5.38, 0.0], [1.781, 2.605, 36.867]], "species": ["Ag", "In", "Ag", "In", "In", "Ag", "Ag", "Ag", "Al", "Al", "Al", "Al", "N", "N", "N", "N", "Al", "Al", "Al", "Al", "N", "N", "N", "N", "Al", "Al", "Al", "Al", "N", "N", "N", "N", "Al", "Al", "Al", "Al", "N", "N", "N", "N", "Al", "Al", "Al", "Al", "N", "N", "N", "N", "Al", "Al", "Al", "Al", "N", "N", "N", "N", "Al", "Al", "Al", "Al", "N", "N", "N", "N", "Al", "Al", "Al", "Al", "N", "N", "N", "N", "Al", "Al", "Al", "Al", "N", "N", "N", "N", "In", "In", "Ag", "Ag", "Ag", "Ag", "Ag", "In", "Ag", "Ag", "Ag", "In", "Ag", "Ag", "Ag", "In"], "cartesian_positions_angstrom": [[4.608, 2.712, -15.144], [7.688, 2.716, -15.105], [3.065, 0.008, -15.15], [9.272, 5.387, -15.155], [4.746, 4.414, -12.762], [3.098, 1.784, -12.725], [6.161, 1.744, -12.675], [7.776, 4.505, -12.656], [7.765, 2.693, -10.314], [6.206, 0.001, -10.281], [3.108, -0.005, -10.262], [4.665, 2.691, -10.254], [1.552, 0.9, -9.672], [3.106, 3.585, -9.667], [6.219, 3.583, -9.652], [4.656, 0.898, -9.658], [1.553, 0.9, -7.758], [3.104, 3.586, -7.755], [6.216, 3.585, -7.747], [4.658, 0.897, -7.745], [3.107, 5.38, -7.176], [4.659, 2.691, -7.173], [6.21, 5.38, -7.174], [1.556, 2.689, -7.17], [0.001, 0.0, -5.267], [7.766, 2.69, -5.265], [6.211, 5.38, -5.266], [4.659, 2.691, -5.266], [4.659, 0.897, -4.689], [6.212, 3.587, -4.688], [1.553, 0.897, -4.687], [3.106, 3.587, -4.687], [4.659, 0.897, -2.781], [6.212, 3.586, -2.781], [1.553, 0.897, -2.781], [3.106, 3.586, -2.781], [0.0, 0.0, -2.193], [7.765, 2.69, -2.193], [6.212, 5.38, -2.193], [4.659, 2.69, -2.193], [0.0, 0.0, -0.294], [7.765, 2.69, -0.294], [6.212, 5.38, -0.294], [4.659, 2.69, -0.294], [4.659, 0.897, 0.294], [6.212, 3.586, 0.294], [1.553, 0.897, 0.294], [3.106, 3.586, 0.294], [4.659, 0.897, 2.193], [6.212, 3.586, 2.193], [1.553, 0.897, 2.193], [3.106, 3.586, 2.193], [0.0, 0.0, 2.781], [7.765, 2.69, 2.781], [6.212, 5.38, 2.781], [4.659, 2.69, 2.781], [-0.0, -0.001, 4.688], [7.765, 2.689, 4.688], [6.21, 5.379, 4.686], [4.657, 2.69, 4.686], [4.658, 0.896, 5.263], [6.211, 3.586, 5.262], [1.552, 0.895, 5.267], [3.106, 3.586, 5.268], [6.214, 3.583, 7.166], [4.66, 0.894, 7.168], [1.548, 0.896, 7.177], [3.102, 3.587, 7.179], [6.213, 5.376, 7.748], [4.662, 2.687, 7.747], [7.761, 2.69, 7.747], [6.207, 0.001, 7.749], [3.087, 0.004, 9.653], [4.645, 2.7, 9.652], [1.568, 2.679, 9.664], [3.118, 5.37, 9.669], [3.105, 3.585, 10.188], [1.551, 0.896, 10.194], [4.654, 0.897, 10.212], [6.214, 3.583, 10.219], [4.587, 0.935, 12.368], [6.257, 3.561, 12.387], [3.106, 3.613, 12.421], [1.542, 0.871, 12.428], [6.24, 5.347, 14.682], [4.695, 2.671, 14.675], [1.606, 2.663, 14.709], [3.224, 5.314, 14.734], [6.276, 1.754, 16.998], [7.846, 4.465, 16.989], [4.74, 4.43, 17.004], [3.188, 1.739, 17.013], [3.22, 3.551, 19.33], [1.648, 0.85, 19.33], [4.788, 0.84, 19.349], [6.276, 3.593, 19.292]]}}], "notes_on_the_results": {"notes": ["the search could add or remove atoms at the chemical potentials given, as if from a reservoir, and the interface energy includes what that gained; had the two crystals been their only source, with pure elements left over, the same cells would give 1.81 J/m², or less if those elements reacted in turn"]}, "run_times": ["structure search with the learned potential PET-MAD (96 atoms): 444 s on 16 vCPUs (AMD EPYC).", "r²SCAN relaxation in our DFT code (96 atoms): 246 s on 16 vCPUs (Intel Xeon).", "r²SCAN single point in our DFT code (96 atoms): 321 s on 16 vCPUs (Intel Xeon)."]}